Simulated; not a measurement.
{"material": "MgY on GaN(10-10)", "family": "contacts to nitride semiconductors", "design": {"semiconductor": "GaN", "face": "(10-10)", "contact": "MgY"}, "name": "MgY on GaN(10-10)", "semiconductor": "GaN", "semiconductor_face": "(10-10)", "contact": "MgY", "contact_structure": "relaxed from COD 1539461", "contact_space_group": "Pm-3m", "spin": "none, so any magnetic order is left out", "terminating_element": null, "segregated_element": null, "method": "Periodic cells of alternating semiconductor and contact, each with two interfaces and its own orientation of the contact, which takes the strain. The learned potential PET-MAD chose each cell's endings and arrangement. Our DFT code then relaxed all but the semiconductor's middle in r²SCAN (PAW, 480 eV). A barrier joins r²SCAN's Fermi level to the bulk's HSE06 band edges through the electrostatic potential in that middle, with spin–orbit coupling in the valence edge. It and the interface energy are means of the cell's two interfaces. The interface energy is against the bulk semiconductor and the strained contact, whose strain energy is the learned potential's, at the chemical potentials given, which are in the middle of any range that is left free, and against the pure element for any added atoms. That with no reservoir has each cell at the potentials that favour it least, of those that the two crystals allow. A relaxation has settled once its forces are under 0.12 eV/Å and the next step promises under 0.03 eV, or once they are under 0.35 eV/Å and two steps have gained under 0.03 eV.", "check_against_measurements": {"summary": "This method failed its comparison with measurements on such contacts. Against published electron barriers of 13 contacts on GaN and AlN, it was 1.16 eV off (root mean square), though studies of n-type and p-type layers differ by more than that among themselves. Within one study, the difference between two contacts was 1.00 eV off, which is worse than the 0.42 eV of predicting none. AlGaN₂, BN, most compounds and interface energies are unchecked. That comparison came before the search was made to favour stoichiometric faces, and a rerun of most of its cases was still worse than predicting none. The calculated gaps of GaN and AlN are 3.15 and 5.61 eV, against a measured 3.43 (Liu et al., MRS Proceedings) and 6.02 (Physical Review B 82, 075208, 2010). So these values are this method's, and aren't known to be a real contact's.", "properties": {}}, "notes": ["every interface is clean and at 0 K; the search lets the outer 3 to 4 Å of each crystal mix, which for a reactive metal can take up most or all of the contact, as that may be only 11 Å thick", "the search is short and can miss the lowest arrangement, and the barriers have no image lowering or band bending", "the k-mesh is shifted to leave out the zone's centre, so states at a band's very edge aren't sampled; a negative barrier means that the Fermi level lies in the band, and its size is rough", "VASP supplied the band edges' small steps from the k-mesh to the true extrema, and the spin–orbit shift", "in choosing the cells, any more or less N than a stoichiometric face has was priced at whichever end of the semiconductor's range of chemical potentials favours it least"], "caution": "Some of these results are doubtful; see the notes after them.", "electron_barrier_eV": 1.09, "hole_barrier_eV": 2.06, "hse06_band_gap_eV": 3.15, "interface_energy_J_per_m2": -1.07, "interface_energy_with_no_reservoir_J_per_m2": -0.91, "values_are": "means over the cells", "cells_without_a_result": 0, "barrier_standard_error_eV": 0.27, "barrier_standard_error_is": "from the 0.27 eV by which such a contact's cells usually scatter", "chemical_potentials_against_the_elements_eV": {"Ga": -0.65, "N": -0.65, "Mg": -0.13, "Y": -0.13}, "cells": [{"contact_face": "(111)", "contact_strains_percent": [2.3, -3.8], "area_angstrom2": 49.7, "formula": "Ga41Mg10N42Y13", "electron_barrier_eV": 1.09, "hole_barrier_eV": 2.06, "interface_energy_J_per_m2": -1.07, "rough_electron_barriers_at_the_semiconductors_upper_and_lower_faces_from_the_field_in_its_middle_eV": [1.03, 1.15], "k_mesh": [6, 4, 1], "largest_force_eV_per_angstrom": 0.056, "relaxation_settled": true, "thickest_mixed_layer_angstrom": 4.2, "contact_atoms": 23, "contact_atoms_over_3.6_angstrom_from_the_semiconductors": 3, "structure_from_the_learned_potential": {"lattice_angstrom": [[0.0, 5.194, 0.0], [-9.565, 0.0, 0.0], [-0.709, 0.143, 31.91]], "species": ["Y", "Ga", "Y", "Mg", "Y", "N", "N", "Y", "Ga", "N", "Mg", "Ga", "Ga", "Ga", "N", "N", "N", "N", "N", "N", "Ga", "Ga", "Ga", "Ga", "N", "Ga", "N", "Ga", "N", "Ga", "N", "Ga", "N", "Ga", "N", "Ga", "N", "Ga", "N", "Ga", "N", "Ga", "N", "Ga", "N", "Ga", "N", "Ga", "N", "Ga", "N", "Ga", "N", "Ga", "N", "Ga", "N", "Ga", "N", "Ga", "N", "Ga", "N", "Ga", "N", "Ga", "N", "Ga", "N", "Ga", "N", "Ga", "Ga", "Ga", "N", "N", "N", "N", "N", "Ga", "N", "Ga", "Ga", "Y", "Y", "N", "N", "N", "Mg", "Y", "Y", "Ga", "Ga", "Ga", "Y", "Mg", "Mg", "Mg", "Y", "Y", "Mg", "Mg", "Y", "Y", "Mg", "Mg"], "cartesian_positions_angstrom": [[-9.233, 2.626, -12.175], [-6.109, 2.752, -11.95], [-4.752, 5.267, -10.82], [-1.478, 5.012, -10.581], [-8.068, 5.254, -10.284], [-3.133, 0.17, -9.376], [-0.285, 0.983, -9.252], [-2.477, 2.292, -9.216], [-9.205, 2.814, -9.229], [-6.244, 0.464, -9.254], [-6.298, 2.533, -9.209], [-3.226, 5.084, -7.416], [-0.051, 0.104, -7.392], [-6.349, 5.16, -7.384], [-0.017, 3.326, -7.367], [-3.177, 3.168, -7.298], [-6.352, 3.231, -7.314], [-7.982, 0.663, -6.493], [-1.64, 0.656, -6.468], [-4.767, 0.604, -6.458], [-7.942, 2.624, -6.435], [-4.783, 2.558, -6.416], [-1.583, 2.612, -6.359], [-4.781, -0.013, -4.603], [-4.779, 3.225, -4.588], [-1.6, 0.016, -4.594], [-1.585, 3.255, -4.572], [-7.973, 0.011, -4.619], [-7.979, 3.246, -4.6], [-6.377, 2.599, -3.682], [-6.377, 0.642, -3.682], [-3.188, 2.599, -3.682], [-3.188, 0.642, -3.682], [0.0, 2.599, -3.682], [0.0, 0.642, -3.682], [-3.188, 0.002, -1.841], [-3.188, 3.239, -1.841], [0.0, 0.002, -1.841], [0.0, 3.239, -1.841], [-6.377, 0.002, -1.841], [-6.377, 3.239, -1.841], [-4.783, 2.599, -0.92], [-4.783, 0.642, -0.92], [-1.594, 2.599, -0.92], [-1.594, 0.642, -0.92], [-7.971, 2.599, -0.92], [-7.971, 0.642, -0.92], [-1.594, 0.002, 0.92], [-1.594, 3.239, 0.92], [-7.971, 0.002, 0.92], [-7.971, 3.239, 0.92], [-4.783, 0.002, 0.92], [-4.783, 3.239, 0.92], [-3.188, 2.599, 1.841], [-3.188, 0.642, 1.841], [0.0, 2.599, 1.841], [0.0, 0.642, 1.841], [-6.377, 2.599, 1.841], [-6.377, 0.642, 1.841], [0.0, 0.002, 3.682], [0.0, 3.239, 3.682], [-6.377, 0.002, 3.682], [-6.377, 3.239, 3.682], [-3.188, 0.002, 3.682], [-3.188, 3.239, 3.682], [-1.6, 2.631, 4.615], [-1.609, 0.678, 4.532], [-7.968, 2.579, 4.632], [-7.969, 0.615, 4.629], [-4.781, 2.62, 4.621], [-4.766, 0.662, 4.565], [-1.642, 5.22, 6.282], [-4.737, 5.21, 6.342], [-7.953, 5.147, 6.506], [-7.972, 3.178, 6.512], [-4.768, 3.24, 6.504], [-1.63, 3.256, 6.515], [-0.059, 0.575, 7.292], [-6.308, 0.579, 7.344], [-6.372, 2.513, 7.43], [-3.166, 0.626, 7.475], [-9.577, 2.506, 7.393], [-3.213, 2.6, 7.53], [-1.31, 4.941, 8.96], [-5.114, 4.936, 9.114], [-6.245, 3.018, 9.307], [-0.28, 2.924, 9.29], [-3.282, 3.366, 9.412], [-4.865, 2.573, 10.806], [-8.017, 2.801, 10.519], [-1.838, 2.587, 10.852], [-0.101, 5.306, 12.006], [-7.013, 0.198, 12.024], [-3.407, 2.721, 13.221], [-4.597, 5.337, 13.396], [-9.779, 2.758, 13.602], [-1.68, 5.358, 14.428], [-6.38, 2.743, 13.739], [-8.037, 5.344, 14.906], [-3.289, 2.749, 15.953], [-9.728, 2.758, 16.512], [-4.984, 5.342, 17.106], [-6.671, 2.752, 17.095], [-1.818, 5.351, 17.907], [-8.063, 5.346, 18.417], [-3.884, 2.76, 19.169]]}, "structure_relaxed_in_r2scan": {"lattice_angstrom": [[0.0, 5.194, 0.0], [-9.565, 0.0, 0.0], [-0.652, 0.132, 31.882]], "species": ["Y", "Ga", "Y", "Mg", "Y", "N", "N", "Y", "Ga", "N", "Mg", "Ga", "Ga", "Ga", "N", "N", "N", "N", "N", "N", "Ga", "Ga", "Ga", "Ga", "N", "Ga", "N", "Ga", "N", "Ga", "N", "Ga", "N", "Ga", "N", "Ga", "N", "Ga", "N", "Ga", "N", "Ga", "N", "Ga", "N", "Ga", "N", "Ga", "N", "Ga", "N", "Ga", "N", "Ga", "N", "Ga", "N", "Ga", "N", "Ga", "N", "Ga", "N", "Ga", "N", "Ga", "N", "Ga", "N", "Ga", "N", "Ga", "Ga", "Ga", "N", "N", "N", "N", "N", "Ga", "N", "Ga", "Ga", "Y", "Y", "N", "N", "N", "Mg", "Y", "Y", "Ga", "Ga", "Ga", "Y", "Mg", "Mg", "Mg", "Y", "Y", "Mg", "Mg", "Y", "Y", "Mg", "Mg"], "cartesian_positions_angstrom": [[-9.271, 2.663, -12.166], [-6.168, 2.771, -11.931], [-4.737, 5.274, -10.806], [-1.474, 5.048, -10.608], [-8.057, 5.242, -10.299], [-3.116, 0.184, -9.362], [-0.255, 0.944, -9.216], [-2.508, 2.321, -9.243], [-9.21, 2.78, -9.216], [-6.248, 0.484, -9.247], [-6.266, 2.544, -9.204], [-3.217, 5.091, -7.414], [-0.047, 0.103, -7.392], [-6.352, 5.168, -7.384], [-0.008, 3.324, -7.363], [-3.175, 3.167, -7.305], [-6.354, 3.237, -7.309], [-7.98, 0.668, -6.48], [-1.635, 0.653, -6.451], [-4.765, 0.61, -6.455], [-7.943, 2.627, -6.435], [-4.783, 2.562, -6.418], [-1.577, 2.608, -6.37], [-4.78, -0.012, -4.607], [-4.779, 3.228, -4.584], [-1.6, 0.012, -4.599], [-1.586, 3.253, -4.573], [-7.973, 0.012, -4.622], [-7.978, 3.248, -4.594], [-6.377, 2.599, -3.682], [-6.377, 0.642, -3.682], [-3.188, 2.599, -3.682], [-3.188, 0.642, -3.682], [0.0, 2.599, -3.682], [0.0, 0.642, -3.682], [-3.188, 0.002, -1.841], [-3.188, 3.239, -1.841], [0.0, 0.002, -1.841], [0.0, 3.239, -1.841], [-6.377, 0.002, -1.841], [-6.377, 3.239, -1.841], [-4.783, 2.599, -0.92], [-4.783, 0.642, -0.92], [-1.594, 2.599, -0.92], [-1.594, 0.642, -0.92], [-7.971, 2.599, -0.92], [-7.971, 0.642, -0.92], [-1.594, 0.002, 0.92], [-1.594, 3.239, 0.92], [-7.971, 0.002, 0.92], [-7.971, 3.239, 0.92], [-4.783, 0.002, 0.92], [-4.783, 3.239, 0.92], [-3.188, 2.599, 1.841], [-3.188, 0.642, 1.841], [0.0, 2.599, 1.841], [0.0, 0.642, 1.841], [-6.377, 2.599, 1.841], [-6.377, 0.642, 1.841], [0.0, 0.002, 3.682], [0.0, 3.239, 3.682], [-6.377, 0.002, 3.682], [-6.377, 3.239, 3.682], [-3.188, 0.002, 3.682], [-3.188, 3.239, 3.682], [-1.6, 2.626, 4.619], [-1.608, 0.675, 4.533], [-7.968, 2.577, 4.632], [-7.968, 0.616, 4.621], [-4.782, 2.616, 4.626], [-4.767, 0.661, 4.56], [-1.644, 5.218, 6.292], [-4.734, 5.207, 6.345], [-7.949, 5.14, 6.503], [-7.968, 3.177, 6.499], [-4.769, 3.237, 6.494], [-1.627, 3.252, 6.499], [-0.05, 0.577, 7.283], [-6.307, 0.568, 7.339], [-6.374, 2.502, 7.427], [-3.168, 0.615, 7.463], [-9.573, 2.508, 7.387], [-3.21, 2.593, 7.523], [-1.269, 4.948, 8.971], [-5.116, 4.904, 9.117], [-6.257, 3.019, 9.295], [-0.255, 2.95, 9.277], [-3.281, 3.337, 9.387], [-4.864, 2.528, 10.779], [-8.011, 2.798, 10.531], [-1.826, 2.601, 10.856], [-0.108, 5.322, 11.996], [-7.044, 0.18, 12.022], [-3.461, 2.703, 13.185], [-4.66, 5.329, 13.444], [-9.824, 2.808, 13.611], [-1.712, 5.426, 14.387], [-6.464, 2.753, 13.665], [-8.112, 5.374, 14.927], [-3.28, 2.783, 15.903], [-9.711, 2.764, 16.526], [-4.954, 5.379, 17.253], [-6.645, 2.788, 17.051], [-1.798, 5.371, 17.87], [-8.094, 5.39, 18.347], [-3.879, 2.766, 19.086]]}}], "notes_on_the_results": {"notes": ["in its cell the two crystals have mixed, so the interface isn't abrupt: the barrier there is that of the mixed layer found, and not of the contact's own crystal and face, and the interface energy includes the heat of that reaction, as far as this thin cell and short search let it go", "the search could add or remove atoms at the chemical potentials given, as if from a reservoir, and the interface energy includes what that gained; had the two crystals been their only source, with pure elements left over, the same cells would give −0.91 J/m², or less if those elements reacted in turn"]}, "run_times": ["structure search with the learned potential PET-MAD (106 atoms): 601 s on 16 vCPUs (AMD EPYC).", "r²SCAN relaxation in our DFT code (106 atoms): 120 s on 16 vCPUs (AMD EPYC).", "r²SCAN single point in our DFT code (106 atoms): 566 s on 16 vCPUs (Intel Xeon)."]}